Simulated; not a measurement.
{"series": "Knocking atoms off bare Al(110), then modified (added F: 12 in the cell, or 13.3 per nm²), along the normal", "what_changes": "the kicked atoms", "about": "These values are gathered from the members' own records, and the series may have further members that aren't given here. A pair of members is compared in the methods that have both. The methods disagree on it if two put it in opposite orders, each by more than any stated margin, and it's otherwise too close to tell if one is within that margin. Signs are counted likewise. A percentage is null where the mean size is within the margin. Agreement between methods doesn't show that they're right.", "quantities": [{"quantity": "the least kick that takes it off, in eV", "methods_and_checks": ["Molecular dynamics in r²SCAN in VASP, on few k-points, with each threshold found to within 3%. Where surfaces are compared, each has one site, chosen for its few bonds to the host, and beside a foreign atom if any is. It needn't be the easiest site. A group's atoms all get the same velocity, and the threshold for a recoil of just one of them could be quite different. A sample was searched again in other functionals. Three thresholds in r²SCAN were checked against electron-beam damage. A threshold's largest part is the energy to free an atom, which was checked by 24 elements' cohesive energies, without zero-point or spin–orbit terms. In r²SCAN those are a mean of 0.36 eV (6%) off, and the differences between elements 0.51 eV (25%), of which 94% have the right sign. The three thresholds meet the marks that were set beforehand, but those differences miss theirs, of 20%, so a comparison between elemental solids is rough."], "members": [{"member": "AlF from atom 57, with 4 bonds to F", "note": "Its own record lists doubts.", "r²SCAN": 9.39}, {"member": "AlF from atom 63, with 7 bonds to Al and F", "r²SCAN": 12.0}, {"member": "F from atom 75, with 1 bond to Al", "note": "After a weaker kick it comes back while moving fast sideways, and might then bounce off.", "r²SCAN": 8.98}]}, {"quantity": "the frozen removal energy, in eV", "methods_and_checks": ["In VASP, on few k-points. The energy to take the kicked atoms far away with every atom frozen, theirs and the slab's, as single points on the r²SCAN structure. The slab and the free atoms are each neutral, and each the lowest that a few starting spins led to. The other methods start from r²SCAN's electronic states, and only rVV10 has long-range dispersion. Nothing relaxes, so it's more than a desorption energy. It can't be measured."], "members": [{"member": "AlF from atom 57, with 4 bonds to F", "note": "Its own record lists doubts.", "r²SCAN": 7.74, "r²SCAN+rVV10": 7.93, "PBEsol": 7.2, "RPBE": 6.15}, {"member": "AlF from atom 63, with 7 bonds to Al and F", "r²SCAN": 8.13, "r²SCAN+rVV10": 8.37, "PBEsol": 7.54, "RPBE": 6.0}, {"member": "F from atom 75, with 1 bond to Al", "r²SCAN": 7.03, "r²SCAN+rVV10": 7.05, "PBEsol": 7.26, "RPBE": 6.75}], "agreement": {"margin": 0.1, "all methods": {"on_each_member's_sign": {"agree": 3, "disagree": 0}, "on_each_pair's_order": {"agree": 0, "disagree": 3}}, "r²SCAN+rVV10 against r²SCAN": {"on_each_member's_sign": {"agree": 3, "disagree": 0}, "on_each_pair's_order": {"agree": 3, "disagree": 0}, "mean_difference": 0.15, "mean_absolute_difference_as_percent_of_the_mean_size": 2.0, "mean_absolute_difference_in_changes_between_members_as_percent_of_their_mean_size": 20.0}, "PBEsol against r²SCAN": {"on_each_member's_sign": {"agree": 3, "disagree": 0}, "on_each_pair's_order": {"agree": 2, "disagree": 0, "too_close_to_tell": 1}, "mean_difference": -0.3, "mean_absolute_difference_as_percent_of_the_mean_size": 5.9, "mean_absolute_difference_in_changes_between_members_as_percent_of_their_mean_size": 74.5}, "RPBE against r²SCAN": {"on_each_member's_sign": {"agree": 3, "disagree": 0}, "on_each_pair's_order": {"agree": 0, "disagree": 3}, "mean_difference": -1.33, "mean_absolute_difference_as_percent_of_the_mean_size": 17.5, "mean_absolute_difference_in_changes_between_members_as_percent_of_their_mean_size": 168.2}}}]}